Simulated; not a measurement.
{"formula": "FePd6Sb", "space_group": "P4/mmm", "property": "orbital make-up of the electronic states", "method": {"name": "r²SCAN, with Löwdin's projections of the states", "program": "our DFT code", "known_error": "In our tests on 61 crystals, our DFT code and VASP agreed within 0.05 eV on a centre and 1 point on a share nine times in ten, but another choice of orbitals often changes a share by 10 to 60% of itself, and typically moves a centre by 0.1 eV, or by 0.3 for an early metal's d and 0.7 for a metal's p."}, "notes": ["Our DFT code projects the states on free atoms' orbitals, made orthogonal by Löwdin's method, and our own script averages over energy, so counts and shares are approximate.", "A shell's centre is the mean energy of the middle 80% of its filled states, over all its element's atoms, and its marks are the means around their 10% and 90% points. Its count includes its share of the bonds, so a formally empty shell has one too.", "Energies are from the Fermi level, and states are counted down to −12 eV, or −17 for Sb 5s and Sb 5p. A shell may have gaps between its marks, so its centre is a mean and needn't be a level. Weight in a distant band can pull a mark far out, and the centre too.", "Densities of states are of both spins, and are converged to about 5%, except beside narrow peaks and in dips. Those at the Fermi level are averaged over about 0.1 eV, so beside a steep edge they take in its tail.", "The rest of the states lies in shells that aren't named, such as most elements' outer s, or in no orbital, as between the atoms. Most metals' empty p shells aren't projected on, so their neighbours' counts and shares take in part of that weight.", "These states are calculated without spin–orbit coupling, which would split Sb 5p.", "The remaining notes are on the crystal's structure and ground state.", "r²SCAN puts the magnetic metals Cr, Fe and Co too low in energy beside many of their compounds, so one that has been made can seem unstable, most of all where that element is among its competing phases.", "r²SCAN can give a metal moments that are too large, or that the real one lacks, and can choose the wrong order."], "structure": {"cell": {"a": 3.955, "c": 7.827}, "sites": [["Fe", "1a", 0, 0, 0], ["Pd", "1c", 0.5, 0.5, 0], ["Pd", "1d", 0.5, 0.5, 0.5], ["Pd", "4i", 0, 0.5, 0.2392], ["Sb", "1b", 0, 0, 0.5]], "relaxed_in": "r²SCAN", "starting_structure": "a calculated one from the Alexandria database"}, "values": {"filled_shells": {"Fe 3d": {"electrons_per_atom": 6.3, "centre_eV": -4.27, "lower_mark_eV": -5.6, "upper_mark_eV": -1.5}, "Pd 4d": {"electrons_per_atom": 9.4, "centre_eV": -2.9, "lower_mark_eV": -5.0, "upper_mark_eV": -1.0}, "Sb 5s": {"electrons_per_atom": 1.6, "centre_eV": -9.93, "lower_mark_eV": -11.6, "upper_mark_eV": -1.7}, "Sb 5p": {"electrons_per_atom": 3.1, "centre_eV": -4.86, "lower_mark_eV": -6.6, "upper_mark_eV": -1.3}}, "states_at_the_fermi_level_per_eV_per_atom": 0.38, "mean_states_per_eV_per_atom_in_ranges_from_the_fermi_level": {"−1.5 to 0 eV": 1.03, "−0.3 to 0 eV": 0.6, "0 to 0.3 eV": 0.45, "0 to 1.5 eV": 0.63}, "shares_at_the_fermi_level_percent": {"Pd 4d": 62, "Fe 3d": 13, "Sb 5p": 11, "Sb 5s": 1, "the rest": 13}, "states_at_the_fermi_level_per_eV_per_atom_of_its_element": {"Fe 3d": 0.4, "Pd 4d": 0.31, "Sb 5s": 0.028, "Sb 5p": 0.34}}, "ground_state": {"method": "r²SCAN", "program": "our DFT code", "energy_above_hull_meV_per_atom": 29, "magnetic_order": "antiferromagnetic"}, "notes_on_the_results": {"notes": ["Within 1.5 eV of the Fermi level the density of states, per eV and atom and averaged over about 0.1 eV, is highest (1.82) at −1.45 eV. Within 1.5 eV of the Fermi level it is lowest (0.35) at +0.05 eV."]}, "run_times": {"this_property": ["Our DFT code, r²SCAN single point with density of states (16 atoms, 243 k-points, 1,445-point k-mesh for the density of states, spin-polarised): 74 s on 16 vCPUs (AMD EPYC)."]}}